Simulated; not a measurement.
{"formula": "Ga3AlP4", "space_group": "P-43m", "property": "doping limits", "method": {"name": "r²SCAN supercells of the charged native defects, at one k-point, corrected for their size, and set against HSE06's band edges, with the energies of some that come near setting a limit from a larger supercell of 96 atoms", "program": "VASP 6.6.1, with our DFT code for the band edges and the permittivity, and pydefect 0.10.1 for the correction", "known_error": "Where two crystals' limits differed by 0.75 eV or more, the one with the lower value had reached the higher measured carrier density in 26 of 26 p-type pairs, mostly against three oxides, and 36 of 47 n-type ones, and in wide gaps the limits can be too hopeful by 0.7 eV or more."}, "notes": ["The limits are from vacancies of Ga, Al and P; interstitial Ga, Al and P; the antisites P on Ga, P on Al, Ga on P, Ga on Al and Al on P. Net charges are in brackets, with any spin. With its electrons paired, each is taken at its usual charges, or, if it has none, at growing charges of both signs, up to one that is too great for it, and beyond 4 only as far as its ions' full charges lead. Unpaired electrons are tried where one of those states has a level for them. A listed state needn't be the defect's stable one anywhere in the gap, and at a high charge may include carriers that the host traps beside it. The supercell has 48 atoms, and its images lie 9.5 Å apart. There, at one mean-value k-point, away from Γ, VASP relaxed 72 defect structures with PBEsol, and then, with r²SCAN, each defect's best at each charge that it held. A relaxation stops, often at its first step in the second functional, once it is predicted to gain under 4 meV more in the first or 8 meV in the second, and that gain is counted. One that runs out of steps may have up to 50 meV left. The size correction (after Kumagai and Oba) uses a static permittivity of 10.9.", "A limit is the Fermi level at which the first of these native defects costs nothing, and says nothing of whether a dopant dissolves or is shallow.", "The remaining notes are on the crystal's structure and ground state.", "The gap in r²SCAN is typically 20 to 30% too narrow, by our tests."], "values": {"host_band_gap_eV": 2.29, "p_type_limit_above_valence_band_eV": -0.38, "n_type_limit_below_conduction_band_eV": -0.29, "growth_for_these_limits": "the best for each doping"}, "structure": {"cell": {"a": 5.46}, "sites": [["Ga", "3c", 0, 0.5, 0.5], ["Al", "1a", 0, 0, 0], ["P", "4e", 0.25, 0.25, 0.25]], "relaxed_in": "r²SCAN", "starting_structure": "an ordered model of a disordered alloy, made by putting other elements into a structure from the Materials Project or the Crystallography Open Database and relaxing it with the learned potential PET-OMat"}, "ground_state": {"method": "r²SCAN", "program": "our DFT code", "energy_above_hull_meV_per_atom": 3, "magnetic_order": "none"}, "notes_on_the_results": {"notes": ["Aligned by the mean electrostatic potential, HSE06's valence-band top lies 0.27 eV below r²SCAN's, and its conduction-band bottom 0.13 eV above r²SCAN's, whose gap is 1.89 eV with the supercell's settings. The chemical potentials are bounded by the crystal's competing phases, calculated in our DFT code with r²SCAN at 0 K. Any lower form of its own formula is ignored. These energies put the crystal 3 meV per atom above its competing phases of other formulas, which is within the functional's error, so it is taken as level with them, which narrows the chemical potentials' range or fixes them.", "With r²SCAN, VASP also relaxed the defects that come within 0.2 eV of setting a limit in a larger supercell, of 96 atoms whose images lie 13.4 Å apart, and corrected them likewise. That changed their energies by −0.07 eV for interstitial Al (3+), +0.06 eV for P on Al (2+), +0.04 eV for P on Ga (2+), −0.10 eV for interstitial Ga (3+), −0.07 eV for the Ga vacancy (3−), +0.02 eV for Ga on P (2−) and −0.07 eV for the Al vacancy (3−). The results include those changes, while the structures and the other defects' energies are the first cell's. The first cell alone gave a p-type limit of −0.39 eV and an n-type limit of −0.30 eV. In our tests, doubling the cell once more moved such defects' pinning levels by 0.03 eV on average, either way, and by 0.16 at most.", "p-type limit: −0.38 eV, counted from the valence-band top into the gap, and so inside the band. Only with the Fermi level there would interstitial Al (3+) and P on Al (2+) cost nothing. This is with chemical potentials, counted from the elements at 0 K, of −0.47 eV for Ga, −0.90 eV for Al and −0.59 eV for P, in equilibrium with solid AlP from the Materials Project and solid GaP from the Materials Project.", "In that growth, with the Fermi level at the valence-band top, the formation energies, in the order in which the donors would pin it, are 1.15 eV for interstitial Al (3+), 0.76 eV for P on Al (2+), 0.86 eV for P on Ga (2+), 1.69 eV for interstitial Ga (3+), 1.91 eV for the P vacancy (3+), 2.01 eV for interstitial Al (2+, spin 1/2), 2.06 eV for interstitial Ga (2+, spin 1/2), 2.23 eV for the P vacancy (2+, spin 1/2), 3.46 eV for interstitial P (3+), 3.41 eV for interstitial P (2+, spin 1/2), 1.92 eV for P on Ga (+, spin 1/2), 1.92 eV for P on Al (+, spin 1/2), 2.48 eV for the P vacancy (+), 2.66 eV for interstitial Ga (+) and 3.12 eV for interstitial P (+). Where a defect costs more at a greater charge, by these energies it never takes that charge with the Fermi level in the gap. Interstitial Al (3+) has 4 P at 2.36 Å and 1 Ga at 2.86 Å.", "n-type limit: −0.29 eV, counted from the conduction-band bottom into the gap, and so inside the band. Only with the Fermi level there would the Al vacancy (3−), Ga on P (2−) and the Ga vacancy (3−) cost nothing. By HSE06's edges that is too near the edge to tell whether n-type doping is hindered. This is with chemical potentials, counted from the elements at 0 K, of −0.24 eV for Ga, −0.68 eV for Al and −0.81 eV for P, in equilibrium with solid AlP from the Materials Project and solid GaP from the Materials Project.", "In that growth, with the Fermi level at the conduction-band bottom, the formation energies, in the order in which the acceptors would pin it, are 0.86 eV for the Al vacancy (3−), 0.57 eV for Ga on P (2−), 0.86 eV for the Ga vacancy (3−), 1.87 eV for the P vacancy (3−), 1.72 eV for Al on P (2−), 1.88 eV for the Ga vacancy (2−, spin 1/2), 1.90 eV for the Al vacancy (2−, spin 1/2), 2.15 eV for the P vacancy (2−, spin 1/2), 1.35 eV for Ga on P (−, spin 1/2), 5.46 eV for interstitial P (3−), 2.30 eV for the P vacancy (−), 2.42 eV for Al on P (−, spin 1/2) and 3.57 eV for interstitial P (−). Where a defect costs more at a greater charge, by these energies it never takes that charge with the Fermi level in the gap. Around the Al vacancy (3−), its 4 nearest P (at first 2.36 Å away) move about 0.15 Å inwards.", "Interstitial P (2−), Ga on Al (2−) and Ga on Al (−) are left out, since each doesn't hold that charge here, and gives electrons to the conduction band or to distant atoms. Whether a defect holds a charge was tested only in PBEsol or r²SCAN, so a state that is left out might be held with the Fermi level between r²SCAN's band edge and HSE06's. The n-type limit lies beyond r²SCAN's own band edge, so such a state could pin the Fermi level sooner."]}, "run_times": {"this_property": ["Our DFT code, r²SCAN single point (8 atoms, 54 k-points): 4 s on 4 vCPUs (AMD EPYC).", "Our DFT code, HSE06 single point with band energies (8 atoms, 54 k-points, bands at 2 k-points): 17 s on 16 vCPUs (AMD EPYC).", "Our DFT code, r²SCAN single point with band energies (8 atoms, 108 k-points, bands at 4 k-points): 5 s on 4 vCPUs (AMD EPYC).", "Our DFT code, r²SCAN DFPT Γ-point phonons, permittivity and Born charges with their ground state (8 atoms, 5×5×5 k-mesh, 5×5×5 k-mesh for the density and further k-points of its own for the field's response): 19 s on 16 vCPUs (AMD EPYC).", "pydefect, finite-size charge corrections, 107 runs: 1 to 3 s each on 4 vCPUs, summing to 4.1 min.", "Its runs, timed or not, include those on the perfect crystal, and any on an element, but not those behind its hull of competing phases."]}}